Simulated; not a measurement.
{"formula": "Fe3Al2", "space_group": "Fdd2", "property": "orbital make-up of the electronic states", "method": {"name": "r²SCAN, with Löwdin's projections of the states", "program": "our DFT code", "known_error": "In our tests on 61 crystals, our DFT code and VASP agreed within 0.05 eV on a centre and 1 point on a share nine times in ten, but another choice of orbitals often changes a share by 10 to 60% of itself, and typically moves a centre by 0.1 eV, or by 0.3 for an early metal's d and 0.7 for a metal's p."}, "notes": ["Our DFT code projects the states on free atoms' orbitals, made orthogonal by Löwdin's method, and our own script averages over energy, so counts and shares are approximate.", "A shell's centre is the mean energy of the middle 80% of its filled states, over all its element's atoms, and its marks are the means around their 10% and 90% points. Its count includes its share of the bonds, so a formally empty shell has one too.", "Energies are from the Fermi level, and states are counted down to −12 eV, or −17 for Al 3p. A shell may have gaps between its marks, so its centre is a mean and needn't be a level. Weight in a distant band can pull a mark far out, and the centre too.", "Densities of states are of both spins, and are converged to about 5%, except beside narrow peaks and in dips. Those at the Fermi level are averaged over about 0.1 eV, so beside a steep edge they take in its tail.", "The rest of the states lies in shells that aren't named, such as most elements' outer s, or in no orbital, as between the atoms. Most metals' empty p shells aren't projected on, so their neighbours' counts and shares take in part of that weight.", "The remaining notes are on the crystal's structure and ground state.", "r²SCAN puts the magnetic metals Cr, Fe and Co too low in energy beside many of their compounds, so one that has been made can seem unstable, most of all where that element is among its competing phases.", "r²SCAN can give a metal moments that are too large, or that the real one lacks, and can choose the wrong order."], "structure": {"cell": {"a": 8.737, "b": 12.414, "c": 4.671}, "sites": [["Fe", "8a", 0, 0, 0], ["Fe", "16b", 0.0333, 0.0983, 0.4624], ["Al", "16b", 0.0264, 0.1985, 0.9391]], "relaxed_in": "r²SCAN", "starting_structure": "a calculated one from the Alexandria database"}, "values": {"filled_shells": {"Fe 3d": {"electrons_per_atom": 6.8, "centre_eV": -2.7, "lower_mark_eV": -4.6, "upper_mark_eV": -0.9}, "Al 3p": {"electrons_per_atom": 2.5, "centre_eV": -3.94, "lower_mark_eV": -7.6, "upper_mark_eV": -1.0}}, "states_at_the_fermi_level_per_eV_per_atom": 0.48, "mean_states_per_eV_per_atom_in_ranges_from_the_fermi_level": {"−1.5 to 0 eV": 0.72, "−0.3 to 0 eV": 0.52, "0 to 0.3 eV": 0.43, "0 to 1.5 eV": 0.69}, "shares_at_the_fermi_level_percent": {"Fe 3d": 77, "Al 3p": 14, "the rest": 8}, "states_at_the_fermi_level_per_eV_per_atom_of_its_element": {"Fe 3d": 0.62, "Al 3p": 0.17}}, "ground_state": {"method": "r²SCAN", "program": "our DFT code", "energy_above_hull_meV_per_atom": 82, "magnetic_order": "ferromagnetic"}, "notes_on_the_results": {"notes": ["Within 1.5 eV of the Fermi level the density of states, per eV and atom and averaged over about 0.1 eV, is highest (1.14) at −1.45 eV. Within 1.5 eV of the Fermi level it is lowest (0.42) at +0.15 eV."]}, "run_times": {"this_property": ["Our DFT code, r²SCAN single point with density of states (10 atoms, 9×9×9 k-mesh, 17×17×17 k-mesh for the density of states, spin-polarised): 1.9 min on 16 vCPUs (AMD EPYC)."]}}